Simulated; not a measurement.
{"formula": "Ti", "space_group": "P6/mmm", "property": "dilute substitutional solute", "of": {"solute": "V"}, "method": {"name": "r²SCAN supercell, relaxed in a fixed cell and corrected for its strain", "program": "dft", "known_error": "In pure non-magnetic metals, plain r²SCAN missed 22 measured heats of solution by 0.13 eV on average and up to 0.5, 32 changes of volume by 0.6 Å³ and up to 3.8, with transition metals' the worst, and 18 bindings with a vacancy by 0.07 eV and up to 0.2, and all three heats at saturation were 0.3 to 0.7 eV too high; no magnet was checked in this functional."}, "notes": ["An element's sites are numbered in the order in which the structure lists them."], "caution": "The crystal's structure or ground state is in some doubt; see the notes after the results.", "structure": {"cell": {"a": 4.604, "c": 2.802}, "sites": [["Ti", "1a", 0, 0, 0], ["Ti", "2d", "1/3", "2/3", 0.5]], "relaxed_in": "r²SCAN", "starting_structure": "a calculated one from the Materials Project"}, "values": {"heat_of_solution_from_its_element_eV": null, "heat_of_solution_at_saturation_eV": null, "change_of_volume_Å3_per_solute_atom": null}, "ground_state": {"method": "r²SCAN", "program": "dft", "energy_above_hull_meV_per_atom": 0, "magnetic_order": "ferrimagnetic", "kind_of_order_is_decided_in_this_method": false}, "notes_on_the_results": {"notes": ["One atom of V took the place of one of Ti in a ferrimagnetic supercell of 48 atoms that repeats every 9.7 Å, and the atoms were relaxed in the fixed cell. Each of two unlike sites was calculated.", "With the V on Ti2, a check fails. It changes the moments of atoms over 5.3 Å away by up to 0.9 μB, so the supercell has left the crystal's magnetic state. So the numbers below are only as calculated, and none counts as a value.", "Its heat of solution on Ti2 is 0.00 eV, counted from bcc V (space group Im-3m). The heat would be 0.22 eV on Ti1. At saturation the heat on Ti2 is 0.03 eV, with a chemical potential, counted from the element at 0 K, of −0.02 eV for V, in equilibrium with solid TiV₂ from Alexandria. That heat depends on how stable solid TiV₂ really is, for which only a predicted structure was used. With little or no cost even then, it may dissolve far beyond the dilute limit, or form a compound that isn't listed.", "With the V on Ti2, relaxing moves the nearest atoms: 11 Ti by 0.01 Å inwards on average. The V stays on the site, and as nearest neighbours has 11 Ti at 2.63 to 3.01 Å. By the cell's stress and the host's bulk modulus, each atom of V would hardly change the crystal's volume, by 0.2 Å³. The V has a moment of 1.70 μB, against the host's. It changes the crystal's net moment by −2.24 μB.", "On Ti1 the V would change the volume by −1.9 Å³, has a moment of 1.92 μB against the host's, and has 14 Ti at 2.77 to 2.99 Å.", "No site between the atoms was calculated. Each cell was relaxed again after the V had been pushed 0.3 Å off its place, so that no symmetry could hold it. That gained no more than 0.02 eV. A lower form may still have been missed. Zero-point motion and the entropy of vibrations are left out.", "The remaining notes are on the crystal's structure and ground state.", "The magnetic order is undecided, since the lowest states are too close to rank with confidence. DFT often gives a metal weak moments that the real one lacks, so this one's may not be real."]}, "run_times": {"this_property": ["Choice of a supercell: 4 s on 16 vCPUs (AMD EPYC).", "r²SCAN single point (3 atoms, 3,072 k-points, spin-polarised): 35 s on 16 vCPUs (AMD EPYC).", "r²SCAN single point, 8 runs (spin-polarised): from 34 s (3 atoms, 3,072 k-points) to 6.7 min (48 atoms, 192 k-points) on 16 vCPUs (AMD EPYC), summing to 18 min.", "r²SCAN relaxation in a fixed cell, 7 runs (48 atoms, 3×3×3 k-mesh, spin-polarised): from 49 s (4 steps) to 3.8 min (5 steps) on 16 vCPUs (AMD EPYC), summing to 15 min.", "Together these used 8.8 vCPU-hours.", "Its runs, timed or not, include those on the perfect crystal, but not any shared ones behind its elements' energies and its competing phases."]}}